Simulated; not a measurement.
{"material": "amorphous SiO₂/largely crystalline HfO₂ with an oxide layer of Ac, at 3.6×10¹⁴ cations/cm²", "family": "thinner and thicker dipole layers between amorphous silica and largely crystalline hafnia", "design": {"dopant": "Ac", "codopant": null, "share": 50, "cations": 4}, "added_cations_1e14_per_cm2": {"Ac": 3.63}, "method": "Learned potentials made this structure. NEP89 quenched the two films, and PET-MAD relaxed them, and then, with every mass set to 25 u, melted the middle of the stack at 5000 K, held it at 3200 K for 4.5 ps, cooled it to 1400 K in 9 ps and then to 100 K, and relaxed it. r²SCAN at 500 eV (PAW, Γ point, dipole correction) then relaxed it for up to 12 steps, towards 0.12 eV/Å. Atoms tagged 0 stayed where the potentials put them, and those tagged 2 moved as one body. The undoped stacks' and crystalline oxides' values were calculated beforehand in the DFT code, with the same PAW files. A threshold shift is the vacuum step of a blank, which is the same stack with a layer of HfO₂, less this stack's. The blank's layer has as many cations as this one. What HSE06 adds to the blank is taken from a blank with eight. No cell was tested for whether bonds still join the silica to the hafnia.", "check_against_measurements": "At this dose the method failed its check. With La, Al and Y, mean shifts from the blank were 0.165 V off, where predicting no shift gives 0.166, though the three came out in the measured order. From the stack with no layer, which wasn't the check's zero, they were 0.05 V off. The measured values were interpolated or scaled from other doses, and the other elements and quantities are unchecked at this one. No measured shift was compared for Ac.", "limits": "There is no silicon channel, gate metal or fixed charge, and the layer was put at the interface by hand. The potentials have no explicit long-range electrostatics. PET-MAD's energies favour large dipoles more than r²SCAN's do, so it probably exaggerates differences between layers. The slab's free faces can set its gap. The melt's height is fixed by an assumed volume for each oxide, which the added thickness mostly repeats.", "note": "This is one small glass. Its step scatters from glass to glass by 0.6 to 1.2 V, depending on the layer, so only the mean of many is a prediction. A state's shares are as the DFT code divides it among the atoms, and another division would give other shares.", "zero_of_the_shifts": "The blank only adds HfO₂ to HfO₂, which should shift nothing, yet its vacuum step lies 0.21 ± 0.05 V from that of the stack with no layer, for an unknown cause. So the zero of these shifts is unsure by about that much, and those from the blank were mostly more negative than the measured ones.", "threshold_shift_of_all_cells_V": {"mean": -0.321, "standard_error": 0.074, "cells": 128, "mean_from_the_stack_with_no_layer": -0.108}, "r2SCAN": {"vacuum_step_hafnia_less_silica_eV": -0.573, "slab_gap_eV": 4.019, "highest_filled_state_shares": {"O": 0.94, "Si": 0.01, "Hf": 0.03, "Ac": 0.02}, "lowest_empty_state_shares": {"O": 0.55, "Si": 0.04, "Hf": 0.28, "Ac": 0.13}, "threshold_shift_V": -0.386, "largest_force_left_eV_per_angstrom": 0.228, "dopants": {"Ac": {"effective_coordination_number": 5.32, "oxygen_bond_angstrom": 2.518, "share_of_its_oxygens_on_Si": 0.67, "share_of_its_oxygens_on_Hf": 0.57}}, "Si_O_Si_bridges": 38, "oxygens_on_one_Si": 21, "O_O_bonds": 0}, "structure_from_the_learned_potentials": {"cell_angstrom": [10.5, 10.5, 28.0], "elements": "O O O Si O O Si Si O O O O O O Si O O Si Si O O O Si O O Si Si Si Si O O O Si Si O O O O O O O O O Si O Si O O O O O O Si Si Si O Si O Si O Si O O Si O Si Si O O O O O O O Hf O O O Hf O O O Hf O O O O Hf Hf Hf O Hf Hf Hf O Hf Hf O Hf O Hf Hf O O O Hf Hf O O O O O Hf O O O Hf O O O Hf Hf O Hf O Hf Hf O O O O O O O O O Hf O O O O O O O Ac O O Ac Ac O O Ac O O", "tags": "0010101110110011100001100000111101010111100011001100110001111111000011002121222112111212221121211121112122122111121222122221211111122211222212121111111111", "positions_angstrom": [[1.993, 1.491, 8.761], [4.124, 2.274, 7.364], [4.129, 4.224, 16.741], [9.264, 4.665, 5.84], [2.608, 4.126, 12.106], [5.684, 2.677, 5.333], [4.703, 9.968, 9.417], [3.75, 3.388, 11.323], [8.679, 9.138, 9.988], [8.797, 4.752, 7.395], [9.294, 7.126, 11.39], [5.596, 8.712, 10.01], [2.145, 7.383, 7.824], [10.11, 0.345, 8.517], [6.693, 4.345, 10.956], [8.968, 9.596, 14.325], [3.446, 3.347, 9.723], [0.971, 0.713, 7.754], [4.201, 2.12, 5.758], [4.209, 0.537, 5.396], [8.827, 8.846, 5.85], [3.802, 1.799, 11.908], [8.633, 10.469, 9.1], [0.707, 1.694, 6.471], [6.186, 9.282, 5.829], [2.077, 8.446, 6.592], [9.853, 7.606, 6.16], [4.667, 9.713, 6.217], [5.254, 0.924, 11.77], [7.004, 5.84, 11.403], [9.111, 3.389, 9.355], [6.69, 4.377, 9.32], [0.854, 7.152, 8.789], [8.986, 2.496, 10.702], [7.365, 2.613, 7.464], [5.254, 3.93, 11.51], [4.688, 10.034, 7.806], [5.438, 0.8, 10.141], [1.357, 7.143, 13.252], [0.878, 5.871, 9.738], [4.438, 7.379, 12.046], [10.065, 7.369, 7.786], [2.804, 2.816, 5.186], [7.881, 3.848, 8.381], [3.228, 9.872, 10.005], [9.744, 3.278, 16.039], [1.689, 9.894, 7.196], [1.978, 3.761, 7.462], [10.394, 2.395, 11.441], [6.98, 8.21, 12.286], [3.549, 8.567, 5.916], [7.71, 10.076, 7.853], [4.737, 5.416, 15.872], [5.51, 8.495, 11.619], [2.926, 2.761, 8.331], [8.186, 3.61, 5.167], [1.425, 3.113, 6.077], [4.997, 9.903, 12.3], [9.882, 8.546, 10.854], [10.352, 9.47, 12.081], [7.887, 6.887, 12.222], [7.876, 3.383, 11.561], [6.231, 1.575, 12.821], [8.207, 9.203, 15.653], [9.304, 6.249, 5.423], [7.235, 2.443, 5.841], [7.643, 9.903, 6.242], [7.726, 0.898, 5.551], [8.28, 1.121, 10.179], [0.693, 8.406, 9.904], [0.268, 4.088, 5.507], [0.856, 7.983, 5.608], [8.245, 4.755, 22.78], [1.028, 10.386, 15.42], [1.701, 3.002, 22.404], [0.054, 7.768, 15.656], [8.243, 1.256, 22.776], [0.23, 10.003, 21.019], [9.616, 8.252, 21.306], [6.851, 10.113, 15.932], [8.48, 6.242, 13.552], [0.228, 3.004, 21.017], [5.56, 8.525, 16.622], [8.195, 3.654, 16.524], [1.153, 9.516, 18.125], [2.952, 10.01, 20.821], [3.918, 8.289, 19.168], [1.702, 10.003, 22.407], [1.702, 6.502, 22.4], [6.952, 6.502, 22.408], [4.215, 4.68, 19.221], [3.309, 7.583, 13.628], [4.368, 8.255, 21.303], [0.319, 0.76, 17.13], [2.996, 8.255, 22.773], [7.91, 10.112, 18.748], [7.789, 6.252, 18.851], [6.803, 8.402, 18.346], [6.949, 3.002, 22.405], [9.5, 1.059, 19.023], [8.225, 5.74, 15.466], [8.482, 3.032, 18.652], [0.553, 1.254, 22.833], [9.285, 8.16, 19.2], [2.996, 4.752, 22.771], [9.616, 1.253, 21.305], [0.434, 8.943, 14.095], [5.805, 8.257, 22.833], [5.478, 3.002, 21.015], [7.041, 1.493, 18.427], [5.251, 2.03, 16.305], [6.298, 5.198, 15.399], [3.054, 10.26, 18.694], [2.954, 6.504, 20.817], [3.811, 5.947, 14.669], [5.48, 6.505, 21.018], [4.363, 1.252, 21.305], [0.555, 4.756, 22.831], [8.921, 6.396, 17.246], [8.204, 10.003, 20.822], [6.951, 10.003, 22.405], [9.614, 4.753, 21.306], [8.246, 8.253, 22.779], [5.114, 2.987, 18.114], [0.555, 8.25, 22.831], [3.374, 6.406, 18.682], [0.105, 7.796, 17.633], [7.435, 7.753, 15.661], [4.775, 6.669, 17.036], [2.229, 1.191, 17.376], [9.232, 4.843, 19.255], [8.202, 6.503, 20.823], [0.23, 6.502, 21.011], [5.804, 4.753, 22.83], [4.386, 8.68, 14.949], [2.331, 9.573, 13.36], [4.367, 4.753, 21.301], [5.802, 1.252, 22.831], [2.949, 2.999, 20.818], [2.995, 1.255, 22.781], [1.574, 6.549, 18.014], [8.2, 3.007, 20.821], [4.284, 9.925, 17.18], [5.482, 10.004, 21.012], [0.553, 5.16, 11.968], [9.091, 9.683, 17.019], [9.672, 1.763, 15.462], [7.107, 1.84, 14.946], [1.682, 0.399, 11.282], [10.395, 2.93, 17.498], [9.961, 4.51, 15.029], [3.392, 0.523, 15.251], [6.791, 4.372, 18.567], [4.262, 1.378, 19.157]]}, "structure_after_r2SCAN": {"cell_angstrom": [10.5, 10.5, 28.0], "elements": "O O O Si O O Si Si O O O O O O Si O O Si Si O O O Si O O Si Si Si Si O O O Si Si O O O O O O O O O Si O Si O O O O O O Si Si Si O Si O Si O Si O O Si O Si Si O O O O O O O Hf O O O Hf O O O Hf O O O O Hf Hf Hf O Hf Hf Hf O Hf Hf O Hf O Hf Hf O O O Hf Hf O O O O O Hf O O O Hf O O O Hf Hf O Hf O Hf Hf O O O O O O O O O Hf O O O O O O O Ac O O Ac Ac O O Ac O O", "tags": "0010101110110011100001100000111101010111100011001100110001111111000011002121222112111212221121211121112122122111121222122221211111122211222212121111111111", "positions_angstrom": [[1.993, 1.491, 8.761], [4.124, 2.274, 7.364], [4.096, 3.841, 16.566], [9.264, 4.665, 5.84], [2.534, 4.06, 12.101], [5.684, 2.677, 5.333], [4.676, 9.916, 9.413], [3.708, 3.359, 11.326], [8.636, 9.129, 9.972], [8.797, 4.752, 7.395], [9.224, 7.095, 11.383], [5.558, 8.666, 10.032], [2.145, 7.383, 7.824], [10.11, 0.345, 8.517], [6.624, 4.339, 10.916], [8.772, 9.548, 14.328], [3.446, 3.345, 9.716], [0.971, 0.713, 7.754], [4.201, 2.12, 5.758], [4.209, 0.537, 5.396], [8.827, 8.846, 5.85], [3.799, 1.764, 11.885], [8.626, 10.467, 9.095], [0.707, 1.694, 6.471], [6.186, 9.282, 5.829], [2.077, 8.446, 6.592], [9.853, 7.606, 6.16], [4.667, 9.713, 6.217], [5.245, 0.881, 11.74], [6.896, 5.863, 11.28], [9.103, 3.378, 9.355], [6.651, 4.344, 9.28], [0.854, 7.152, 8.789], [8.923, 2.486, 10.698], [7.365, 2.613, 7.464], [5.204, 3.922, 11.506], [4.688, 10.034, 7.806], [5.41, 0.745, 10.115], [1.215, 6.986, 13.453], [0.848, 5.874, 9.737], [4.342, 7.326, 12.025], [10.065, 7.369, 7.786], [2.804, 2.816, 5.186], [7.881, 3.848, 8.381], [3.188, 9.795, 9.95], [9.757, 3.019, 15.98], [1.689, 9.894, 7.196], [1.978, 3.761, 7.462], [10.307, 2.361, 11.477], [6.894, 8.137, 12.332], [3.549, 8.567, 5.916], [7.71, 10.076, 7.853], [4.687, 5.098, 15.781], [5.431, 8.442, 11.64], [2.926, 2.761, 8.331], [8.186, 3.61, 5.167], [1.425, 3.113, 6.077], [4.924, 9.871, 12.298], [9.816, 8.503, 10.835], [10.254, 9.425, 12.078], [7.8, 6.812, 12.189], [7.834, 3.419, 11.525], [6.308, 1.492, 12.724], [8.34, 8.719, 15.656], [9.304, 6.249, 5.423], [7.235, 2.443, 5.841], [7.643, 9.903, 6.242], [7.726, 0.898, 5.551], [8.231, 1.116, 10.156], [0.646, 8.406, 9.905], [0.268, 4.088, 5.507], [0.856, 7.983, 5.608], [8.114, 4.43, 22.676], [0.966, 9.892, 15.494], [1.57, 2.677, 22.3], [-0.688, 7.621, 15.529], [8.111, 0.931, 22.672], [0.098, 9.678, 20.915], [9.484, 7.927, 21.202], [6.97, 9.69, 16.272], [8.397, 6.007, 13.433], [0.096, 2.679, 20.913], [5.519, 8.187, 16.588], [8.152, 3.208, 16.382], [1.087, 9.209, 18.111], [2.821, 9.685, 20.717], [3.817, 7.941, 19.075], [1.57, 9.678, 22.303], [1.57, 6.177, 22.296], [6.821, 6.178, 22.304], [4.088, 4.384, 19.099], [3.241, 7.376, 13.634], [4.236, 7.93, 21.199], [0.269, 0.482, 17.115], [2.864, 7.93, 22.669], [7.777, 9.801, 18.584], [7.578, 5.876, 18.768], [6.727, 7.948, 18.346], [6.817, 2.677, 22.301], [9.389, 0.751, 18.928], [8.161, 5.49, 15.368], [8.404, 2.706, 18.544], [0.422, 0.929, 22.729], [9.245, 7.875, 19.128], [2.865, 4.427, 22.667], [9.484, 0.928, 21.201], [0.291, 8.774, 14.007], [5.673, 7.932, 22.729], [5.346, 2.677, 20.911], [6.932, 1.201, 18.381], [5.276, 1.617, 16.21], [6.256, 4.929, 15.339], [2.981, 9.911, 18.605], [2.823, 6.18, 20.713], [3.783, 5.705, 14.583], [5.349, 6.18, 20.914], [4.232, 0.927, 21.201], [0.423, 4.431, 22.726], [8.743, 6.083, 17.205], [8.072, 9.678, 20.718], [6.82, 9.678, 22.301], [9.482, 4.428, 21.202], [8.115, 7.928, 22.674], [5.061, 2.601, 17.967], [0.424, 7.925, 22.727], [3.22, 6.087, 18.573], [-0.065, 7.575, 17.573], [7.268, 7.439, 15.514], [4.674, 6.322, 16.971], [2.171, 0.897, 17.315], [9.088, 4.512, 19.162], [8.071, 6.178, 20.718], [0.099, 6.178, 20.907], [5.672, 4.428, 22.726], [4.38, 8.446, 14.864], [2.214, 9.388, 13.298], [4.235, 4.428, 21.197], [5.67, 0.928, 22.727], [2.818, 2.674, 20.714], [2.863, 0.93, 22.677], [1.449, 6.336, 17.794], [8.068, 2.682, 20.717], [4.206, 9.577, 17.102], [5.351, 9.679, 20.908], [0.408, 5.023, 11.97], [9.156, 9.4, 17.05], [9.905, 1.532, 15.338], [7.273, 1.246, 14.873], [1.675, 0.31, 11.287], [10.334, 2.656, 17.472], [9.946, 4.31, 15.033], [3.36, 0.292, 15.196], [6.674, 4.022, 18.416], [4.174, 1.039, 19.061]]}, "run_times": ["melt and quench of 2 cells with the learned potential PET-MAD, 64 runs (154 atoms): 1,925 to 4,629 s each on 4 vCPUs (AMD EPYC, Intel Xeon).", "r²SCAN relaxation, 128 runs (154 atoms): 229 to 1,231 s each on 16 vCPUs (AMD EPYC, Intel Xeon).", "HSE06 single point, 4 runs (154 atoms): 626 to 1,275 s each on 16 vCPUs (AMD EPYC)."]}